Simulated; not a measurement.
{"formula": "Au2Zn3", "space_group": "Fdd2", "property": "plasma frequency and Fermi velocity", "method": {"name": "r²SCAN", "program": "Our DFT code and BoltzTraP2 26.3.1", "known_error": "In our tests on 28 metals, its plasma frequencies missed the measured ones by 13% in the median and were mostly too high, most of all in the magnets Fe and FeSn, at 1.7 and 2.6 times the measured."}, "notes": ["BoltzTraP2 interpolated the bands from 593 irreducible k-points. The sums over the Fermi surface are at 300 K, without spin–orbit coupling. The plasma frequency is Drude's, unscreened. All electrons are taken to have one mean free path λ, which isn't calculated. Correlations that make electrons heavier are left out."], "values": {"plasma_frequency_eV": 6.17, "rms_fermi_velocity_1e5_m_per_s": 9.98, "resistivity_times_mean_free_path_1e-16_ohm_m2": 14.0, "lowest_plasma_frequency_eV": 5.89, "highest_plasma_frequency_eV": 6.58, "resistivity_times_mean_free_path_along_best_axis_1e-16_ohm_m2": 12.4, "resistivity_times_mean_free_path_along_worst_axis_1e-16_ohm_m2": 15.4}, "structure": {"cell": {"a": 9.281, "b": 13.237, "c": 5.007}, "sites": [["Au", "16b", 0.0327, 0.1963, 0], ["Zn", "8a", 0, 0, 0.0716], ["Zn", "16b", 0.0448, 0.0994, 0.5335]], "relaxed_in": "r²SCAN", "starting_structure": "a calculated one from the Alexandria database"}, "ground_state": {"method": "r²SCAN", "program": "our DFT code", "energy_above_hull_meV_per_atom": 36, "magnetic_order": "none"}, "repeats": [{"of": "a sum over the Fermi surface", "report": ["Fermi surface at 300 K, on the structure that our DFT code relaxed, by BoltzTraP2 on VASP's bands in r²SCAN without spin–orbit coupling.", "The plasma frequency is 6.63 eV along c, 6.03 along b and 5.93 along a, with a root mean square of 6.20. The root-mean-square velocity is 10.1 × 10⁵ m/s. On its own k-mesh and at 300 K, this sum has 0.22 states per eV and atom at the Fermi level.", "With one mean free path for all electrons, the resistivity times that path is 12.4 × 10⁻¹⁶ Ω m² along c, 14.3 along a and 15.4 along b, with a harmonic mean of 13.9.", "Each run chooses its own uniform k-mesh, which here has 3,888 points, so part of any difference from another run may be the mesh's."], "run_times": {"this_calculation": ["BoltzTraP2, band interpolation and Boltzmann transport, 3 runs (10 atoms, 4 bands): from 10 s (593 irreducible k-points) to 11 s (240 irreducible k-points) on 4 vCPUs, summing to 32 s."]}}], "notes_on_the_results": {"notes": ["The plasma frequency is 6.58 eV along c, 6.00 along b and 5.89 along a, with a root mean square of 6.17. On their own k-mesh, these sums have 0.22 states per eV and atom at the Fermi level.", "The resistivity times λ is 12.4 × 10⁻¹⁶ Ω m² along c, 14.4 along a and 15.4 along b, with a harmonic mean of 14.0.", "The remaining notes are on the crystal's structure and ground state.", "Another structure of this formula, one from Alexandria in space group Cmcm, lies 36 meV per atom below the crystal."]}, "run_times": {"this_property": ["Our DFT code, r²SCAN single point with band energies, 5 runs (10 atoms, 324 k-points): from 19 s (bands at 99 k-points) to 46 s (bands at 593 k-points) on 16 vCPUs (Intel Xeon), summing to 2.6 min.", "BoltzTraP2, band interpolation and Boltzmann transport, 3 runs (10 atoms, 4 bands): from 9 s (593 irreducible k-points) to 11 s (240 irreducible k-points) on 4 vCPUs (Intel Xeon), summing to 30 s.", "Together these used 44 vCPU-minutes."]}}